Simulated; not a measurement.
{"series": "Ions by the loss of H from BH₃₋ₙEtₙ, in the gas", "what_changes": "the number of H ligands that Et replaces, n", "about": "These values are gathered from the members' own records, and the series may have further members that aren't given here. A pair of members is compared in the methods that have both. The methods disagree on it if two put it in opposite orders, each by more than any stated margin, and it's otherwise too close to tell if one is within that margin. Signs are counted likewise. A percentage is null where the mean size is within the margin. Agreement between methods doesn't show that they're right.", "quantities": [{"quantity": "the threshold at 0 K of dissociative attachment, with the electron on what is lost, in eV", "methods_and_checks": ["A threshold is the least energy that an electron has to bring for the parts at rest, with no barrier or resonance calculated, and a negative one means that the step gives out energy. Single points in PySCF, in a triple-zeta basis with diffuse functions (quadruple zeta for CCSD(T)), on ωB97X-D3(BJ) structures, with a shared spin–orbit shift and, unless the value is vertical, zero-point energy. A member may never have been made. Each ion has the lowest form that any start reached. Other isomers weren't searched for, and may lie lower. Thresholds of attachment aren't checked against measurements."], "members": [{"member": "e⁻ + BH3 → BH2 + H⁻", "ωB97M-V": 3.76, "PBE0-D3(BJ)": 3.73, "r²SCAN-D4": 3.6, "B2GP-PLYP-D3(BJ)": 3.9, "CCSD(T)": 3.75}, {"member": "e⁻ + BH2Et → BHEt + H⁻", "ωB97M-V": 3.71, "PBE0-D3(BJ)": 3.67, "r²SCAN-D4": 3.54, "B2GP-PLYP-D3(BJ)": 3.85, "CCSD(T)": 3.71}, {"member": "e⁻ + BHEt2 → BEt2 + H⁻", "ωB97M-V": 3.69, "PBE0-D3(BJ)": 3.63, "r²SCAN-D4": 3.51, "B2GP-PLYP-D3(BJ)": 3.82, "CCSD(T)": 3.69}], "agreement": {"margin": 0.05, "all methods": {"on_each_member's_sign": {"agree": 3, "disagree": 0}, "on_each_pair's_order": {"agree": 1, "disagree": 0, "too_close_to_tell": 2}}, "PBE0-D3(BJ) against ωB97M-V": {"on_each_member's_sign": {"agree": 3, "disagree": 0}, "on_each_pair's_order": {"agree": 1, "disagree": 0, "too_close_to_tell": 2}, "mean_difference": -0.0433, "mean_absolute_difference_as_percent_of_the_mean_size": 1.2, "mean_absolute_difference_in_changes_between_members_as_percent_of_their_mean_size": null}, "r²SCAN-D4 against ωB97M-V": {"on_each_member's_sign": {"agree": 3, "disagree": 0}, "on_each_pair's_order": {"agree": 1, "disagree": 0, "too_close_to_tell": 2}, "mean_difference": -0.17, "mean_absolute_difference_as_percent_of_the_mean_size": 4.6, "mean_absolute_difference_in_changes_between_members_as_percent_of_their_mean_size": null}, "B2GP-PLYP-D3(BJ) against ωB97M-V": {"on_each_member's_sign": {"agree": 3, "disagree": 0}, "on_each_pair's_order": {"agree": 1, "disagree": 0, "too_close_to_tell": 2}, "mean_difference": 0.137, "mean_absolute_difference_as_percent_of_the_mean_size": 3.7, "mean_absolute_difference_in_changes_between_members_as_percent_of_their_mean_size": null}, "CCSD(T) against ωB97M-V": {"on_each_member's_sign": {"agree": 3, "disagree": 0}, "on_each_pair's_order": {"agree": 1, "disagree": 0, "too_close_to_tell": 2}, "mean_difference": -0.00333, "mean_absolute_difference_as_percent_of_the_mean_size": 0.1, "mean_absolute_difference_in_changes_between_members_as_percent_of_their_mean_size": null}}}, {"quantity": "the threshold at 0 K of dissociative ionisation, in eV", "methods_and_checks": ["A threshold is the least energy that an electron has to bring for the parts at rest, with no barrier or resonance calculated, and a negative one means that the step gives out energy. Single points in PySCF, in a triple-zeta basis with diffuse functions (quadruple zeta for CCSD(T)), on ωB97X-D3(BJ) structures, with a shared spin–orbit shift and, unless the value is vertical, zero-point energy. A member may never have been made. Each ion has the lowest form that any start reached. Other isomers weren't searched for, and may lie lower. The check that follows covers only the members that are marked as within it. On 16 measured thresholds of dissociative ionisation (of halomethanes, three hydrides and three carbonyls), ωB97M-V is off by a mean of 0.25 eV (2.1%), which passes the limit of 3% that was set beforehand, as do its trends."], "members": [{"member": "e⁻ + BH3 → BH2⁺ + H + 2 e⁻", "ωB97M-V": 12.68, "PBE0-D3(BJ)": 12.74, "r²SCAN-D4": 12.83, "B2GP-PLYP-D3(BJ)": 12.61, "CCSD(T)": 12.69}, {"member": "e⁻ + BH2Et → BHEt⁺ + H + 2 e⁻", "ωB97M-V": 11.19, "PBE0-D3(BJ)": 11.18, "r²SCAN-D4": 11.21, "B2GP-PLYP-D3(BJ)": 11.16, "CCSD(T)": 11.29}, {"member": "e⁻ + BHEt2 → BEt2⁺ + H + 2 e⁻", "ωB97M-V": 10.19, "PBE0-D3(BJ)": 10.13, "r²SCAN-D4": 10.16, "B2GP-PLYP-D3(BJ)": 10.17, "CCSD(T)": 10.34}], "agreement": {"margin": 0.05, "all methods": {"on_each_member's_sign": {"agree": 3, "disagree": 0}, "on_each_pair's_order": {"agree": 3, "disagree": 0}}, "PBE0-D3(BJ) against ωB97M-V": {"on_each_member's_sign": {"agree": 3, "disagree": 0}, "on_each_pair's_order": {"agree": 3, "disagree": 0}, "mean_difference": -0.00333, "mean_absolute_difference_as_percent_of_the_mean_size": 0.4, "mean_absolute_difference_in_changes_between_members_as_percent_of_their_mean_size": 4.8}, "r²SCAN-D4 against ωB97M-V": {"on_each_member's_sign": {"agree": 3, "disagree": 0}, "on_each_pair's_order": {"agree": 3, "disagree": 0}, "mean_difference": 0.0467, "mean_absolute_difference_as_percent_of_the_mean_size": 0.6, "mean_absolute_difference_in_changes_between_members_as_percent_of_their_mean_size": 7.2}, "B2GP-PLYP-D3(BJ) against ωB97M-V": {"on_each_member's_sign": {"agree": 3, "disagree": 0}, "on_each_pair's_order": {"agree": 3, "disagree": 0}, "mean_difference": -0.04, "mean_absolute_difference_as_percent_of_the_mean_size": 0.4, "mean_absolute_difference_in_changes_between_members_as_percent_of_their_mean_size": 2.0}, "CCSD(T) against ωB97M-V": {"on_each_member's_sign": {"agree": 3, "disagree": 0}, "on_each_pair's_order": {"agree": 3, "disagree": 0}, "mean_difference": 0.0867, "mean_absolute_difference_as_percent_of_the_mean_size": 0.8, "mean_absolute_difference_in_changes_between_members_as_percent_of_their_mean_size": 5.6}}}, {"quantity": "the threshold at 0 K of dissociative attachment, with the electron on what remains, in eV", "methods_and_checks": ["A threshold is the least energy that an electron has to bring for the parts at rest, with no barrier or resonance calculated, and a negative one means that the step gives out energy. Single points in PySCF, in a triple-zeta basis with diffuse functions (quadruple zeta for CCSD(T)), on ωB97X-D3(BJ) structures, with a shared spin–orbit shift and, unless the value is vertical, zero-point energy. A member may never have been made. Each ion has the lowest form that any start reached. Other isomers weren't searched for, and may lie lower. Thresholds of attachment aren't checked against measurements."], "members": [{"member": "e⁻ + BH3 → BH2⁻ + H", "note": "The singlet of BH2⁻ lies too close to its triplet to be sure of its spin.", "ωB97M-V": 4.25, "PBE0-D3(BJ)": 3.91, "r²SCAN-D4": 3.8, "B2GP-PLYP-D3(BJ)": 4.26, "CCSD(T)": 4.22}, {"member": "e⁻ + BH2Et → BHEt⁻ + H", "note": "The methods disagree on the spin of BHEt⁻: the triplet is lower in r²SCAN-D4, by up to 0.13 eV. The relaxed BHEt⁻ is taken as the singlet in every method.", "ωB97M-V": 4.28, "PBE0-D3(BJ)": 4.23, "r²SCAN-D4": 4.24, "B2GP-PLYP-D3(BJ)": 4.32, "CCSD(T)": 4.2}, {"member": "e⁻ + BHEt2 → BEt2⁻ + H", "ωB97M-V": 4.17, "PBE0-D3(BJ)": 4.11, "r²SCAN-D4": 4.11, "B2GP-PLYP-D3(BJ)": 4.15, "CCSD(T)": 4.04}], "agreement": {"margin": 0.05, "all methods": {"on_each_member's_sign": {"agree": 3, "disagree": 0}, "on_each_pair's_order": {"agree": 1, "disagree": 1, "too_close_to_tell": 1}}, "PBE0-D3(BJ) against ωB97M-V": {"on_each_member's_sign": {"agree": 3, "disagree": 0}, "on_each_pair's_order": {"agree": 1, "disagree": 1, "too_close_to_tell": 1}, "mean_difference": -0.15, "mean_absolute_difference_as_percent_of_the_mean_size": 3.5, "mean_absolute_difference_in_changes_between_members_as_percent_of_their_mean_size": 263.6}, "r²SCAN-D4 against ωB97M-V": {"on_each_member's_sign": {"agree": 3, "disagree": 0}, "on_each_pair's_order": {"agree": 1, "disagree": 1, "too_close_to_tell": 1}, "mean_difference": -0.183, "mean_absolute_difference_as_percent_of_the_mean_size": 4.3, "mean_absolute_difference_in_changes_between_members_as_percent_of_their_mean_size": 372.7}, "B2GP-PLYP-D3(BJ) against ωB97M-V": {"on_each_member's_sign": {"agree": 3, "disagree": 0}, "on_each_pair's_order": {"agree": 2, "disagree": 0, "too_close_to_tell": 1}, "mean_difference": 0.01, "mean_absolute_difference_as_percent_of_the_mean_size": 0.6, "mean_absolute_difference_in_changes_between_members_as_percent_of_their_mean_size": 54.5}, "CCSD(T) against ωB97M-V": {"on_each_member's_sign": {"agree": 3, "disagree": 0}, "on_each_pair's_order": {"agree": 2, "disagree": 0, "too_close_to_tell": 1}, "mean_difference": -0.08, "mean_absolute_difference_as_percent_of_the_mean_size": 1.9, "mean_absolute_difference_in_changes_between_members_as_percent_of_their_mean_size": 90.9}}}]}